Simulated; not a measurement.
{"formula": "BaZnP", "space_group": "C2/m", "property": "Bader charges", "method": {"name": "r²SCAN+rVV10, with Bader's analysis of the density", "program": "our DFT code", "known_error": "In our tests on over 100 crystals, our DFT code's and VASP's mean charges of an element differed by 0.01 e in the median, and by about 0.3 e at most, in perchlorates, where our DFT code's match a calculation with all the electrons."}, "notes": ["A Bader charge is not an oxidation state: in a salt it's usually smaller, and in an alloy it also counts how the atoms share the space.", "Our own script averages the atoms' charges, and gives any maximum of the density on a bond between two like atoms of a non-metal or metalloid to those atoms.", "Electrons between the atoms, as in an electride, count as an atom's unless the density has a maximum there."], "caution": "The crystal's structure or ground state is in some doubt; see the notes after the results.", "values": {"mean_charges_e": {"Ba": 1.3, "Zn": 0.11, "P": -1.41}, "mean_basin_volumes_Å3": {"Ba": 28.3, "Zn": 19.8, "P": 33.6}}, "structure": {"cell": {"a": 11.741, "b": 4.158, "c": 6.696, "beta": 91.39}, "sites": [["Ba", "4i", 0.1392, 0, 0.2686], ["Zn", "4i", 0.4192, 0, 0.1256], ["P", "4i", 0.1537, 0, 0.7562]], "relaxed_in": "r²SCAN+rVV10", "starting_structure": "a calculated one from the Alexandria database"}, "ground_state": {"method": "r²SCAN+rVV10", "program": "our DFT code", "energy_above_hull_meV_per_atom": 96, "magnetic_order": "none"}, "notes_on_the_results": {"notes": ["The remaining notes are on the crystal's structure and ground state.", "The ground state's bands, in r²SCAN+rVV10, touch or overlap only slightly, and that functional can close a real gap."]}, "run_times": {"this_property": ["Our DFT code, r²SCAN+rVV10 single point with Bader charges (6 atoms, 540 k-points): 9 s on 16 vCPUs (AMD EPYC)."]}}